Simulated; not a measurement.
{"step": "CH2C(CH2)NH2* → CH2C(CH2)NH* + H*", "face": "NiSi(010)", "about": "Part of a network of reactions for the thermal atomic layer deposition of NiSi on itself. The slab was cut from the crystal at rev-vdW-DF2's lattice (a = 5.156, b = 3.364, c = 5.600 Å), and is 6.7 Å thick, with its lowest 40% of atoms held and Ni and Si outermost. In rev-vdW-DF2 its surface energy is 16% above that of the lowest face that was tried, (111), at chemical potentials midway between those of the film's equilibria with its two neighbouring solids. In rev-vdW-DF2's tests of this slab with Cl, CO and an adatom, a finer k-mesh than the energies' moved an energy of adsorption by up to 0.01 eV (0.9%), a wider cell (where the site was the same) by 0.05 eV (3.9%), and more held layers by 0.03 eV (2.3%), where the percentages are of those energies' mean size. Large adsorbates in the wide cell also shift the top atoms sideways, by up to 0.5 Å, which those tests don't cover. ", "method": "Plane-wave PAW DFT in our DFT code. rev-vdW-DF2 made the structures and vibrations, from starts that learned potentials proposed, and r²SCAN+rVV10, optB88-vdW and RPBE are single points on those structures. optB88-vdW is close kin to rev-vdW-DF2, so their agreement shows little, and RPBE has no dispersion, so it binds large fragments too weakly. A star marks what is adsorbed. Each fragment is alone in its cell on a clean face, where a film that grows is crowded and rough. Energies are electronic, with no zero-point energy unless they say so. The slab is Ni40Si40, with its lowest 32 atoms held, in a cell of 1.16 nm² by 22.5 Å, with a dipole correction. Its k-mesh is 2×2 shifted for structures and 3×3 shifted for energies, which are extrapolated from a Gaussian smearing of 0.2 eV. Each energy had a search for lower electronic states. rev-vdW-DF2's also tested for a magnet, and the other methods have spin only where it found one. Wavenumbers are with the slab held still, so by the reduced mass the stretch of a bond to one of its atoms is too low, by up to about half where that atom is much the lighter. Reactants and products are each at their lowest found, and apart, from runs that aren't among those timed here. Atoms count as bonded within 1.22 times the sum of their covalent radii plus 0.1 Å, and hollows of different stacking aren't told apart.", "search": "The learned potential PET-MAD began 18 scans and 40 guesses with the bonds half made, and refined the lowest, which it also tried at 24 other places. Another learned potential climbed from 32 copies of the lowest tops. DFT tried 3 of the lowest paths, and a lower one may exist. Moves between sites and conformers are taken to be faster than the step. One calculator jumped between all these structures, which is the likely cause of any warning on its trajectory's energy.", "known_errors": ["Against 15 barriers of small molecules on Ru, Rh, Ir and NiAl, derived from measurements (three are those of functionals that match molecular beams, one of them RPBE), the mean absolute error was 0.41 eV (46% of the mean size) in rev-vdW-DF2, 0.50 (55%) in r²SCAN+rVV10, 0.35 (39%) in optB88-vdW and 0.16 (18%) in RPBE. On average rev-vdW-DF2 put the 7 from the gas 0.56 eV (77%) too low, the 5 splittings on the surface 0.29 eV (31%) too low and the 3 recombinations 0.28 eV (22%) too high. In rev-vdW-DF2, 29 differences between them of over 0.2 eV (0.87 on average) were 58% off, and 86% had the right sign. So rev-vdW-DF2 missed our pass mark (0.2 eV and 25%, with differences under 50% off and 85% right in sign). RPBE met it. Trends between faces are barely tested. No measured case had a halogen, a precursor or a large ligand, or was on Mo or a silicide.", "A random 162 steps were searched again on PET-MAD alone, about three times as hard and from another seed. In rev-vdW-DF2 its top was over 0.1 eV lower (about 14% of a typical barrier) in 24, and that much higher in 11. Only 10 of the lower ones were converged saddles that lead to the products, and those were at most 0.5 eV lower.", "As a test of the program alone, VASP made r²SCAN+rVV10 single points on the same structures for 1099 steps of smaller fragments without spin. Its barriers differed from our DFT code's by a mean 0.004 eV (0.6% of their mean size), and by at most 0.03."], "outcome": "The top is a saddle that was converged on DFT's forces, with a negative curvature along its mode. DFT relaxations from its two sides gave the structures before and after it. Those could stop at 0.05 eV/Å, so either may be a shelf and no true minimum.", "top_above_the_reactants_eV": {"rev-vdW-DF2": 0.84, "r²SCAN+rVV10": 0.87, "optB88-vdW": 0.88, "RPBE": 0.99, "range": "0.15 eV, 17% of their mean size (0.04 eV without RPBE)"}, "reaction_energy_eV": {"rev-vdW-DF2": -0.31, "r²SCAN+rVV10": -0.46, "optB88-vdW": -0.33, "RPBE": -0.17, "range": "0.29 eV, 91% of their mean size (0.15 eV without RPBE)", "signs": "agree"}, "rates": {"about": "By transition-state theory, at kT/h over the highest in free energy of the top and the two sides, with no tunnelling, diffusion or count of equivalent paths. Where two fragments meet, a constant is per site, and is to be multiplied by both coverages. The adsorbate's atoms vibrate harmonically on a rigid slab, with imaginary modes and those under 50 cm⁻¹ raised to that, which understates the entropy of what is loosely bound.", "°C": [200, 300, 400], "forward": {"rev-vdW-DF2_zero_point_change_to_the_top_eV": -0.21, "rev-vdW-DF2_prefactor_over_the_top_at_300_°C_per_s": "2.8e+12", "log10_rate_constant_per_s": {"rev-vdW-DF2": [5.6, 6.9, 7.7], "r²SCAN+rVV10": [5.3, 6.6, 7.5], "optB88-vdW": [5.2, 6.5, 7.4], "RPBE": [4.0, 5.5, 6.6], "range": [1.6, 1.4, 1.1], "range_without_RPBE": [0.4, 0.4, 0.3]}}, "backward": {"rev-vdW-DF2_zero_point_change_to_the_top_eV": -0.08, "rev-vdW-DF2_prefactor_over_the_top_at_300_°C_per_s": "7.5e+12", "log10_rate_constant_per_s": {"rev-vdW-DF2": [1.3, 3.4, 4.8], "r²SCAN+rVV10": [-0.5, 1.9, 3.5], "optB88-vdW": [0.7, 2.9, 4.4], "RPBE": [1.3, 3.3, 4.8], "range": [1.8, 1.5, 1.3], "range_without_RPBE": [1.8, 1.5, 1.3]}}}, "in_rev-vdW-DF2": {"apart": {"CH2C(CH2)NH2*": "C to 1 Si (×2)", "CH2C(CH2)NH*": "C to 1 Si; C to 1 Ni; N to 1 Si", "H*": "H to 1 Si"}, "along_the_path": {"before": {"eV_against_the_top_on_the_structures_mesh": -0.52, "parting_N8–H9_Å": 1.04, "bonded": "C to 1 Si; C to 1 Ni; N to 1 Si"}, "top": {"eV_against_the_top_on_the_structures_mesh": 0.0, "parting_N8–H9_Å": 1.41, "bonded": "C to 1 Si; C to 1 Ni; N to 1 Si; H to 1 Si"}, "after": {"eV_against_the_top_on_the_structures_mesh": -1.15, "parting_N8–H9_Å": 2.73, "bonded": "C to 1 Si; C to 1 Ni; N to 1 Si; H to 1 Si"}}, "at_the_top": {"bonds_to_the_slab_Å": {"C1–Si(s)": [1.93], "C5–Ni(s)": [2.19], "N8–Si(s)": [1.87], "H9–Si(s)": [1.77]}, "own_bonds_Å": {"C1–C4": 1.5, "C4–C5": 1.38, "C4–N8": 1.45}, "bader_charge_e": -1.15, "bader_charges_e": {"C1": -0.6, "C4": 0.24, "C5": -0.1, "N8": -1.29}, "work_function_eV": {"clean": 5.01, "with_it": 4.23}, "d_band_centre_of_the_bonded_atoms_when_clean_eV": -1.77, "largest_move_of_a_slab_atom_Å": 0.21, "wavenumbers_cm-1": "1386i 128 175 228 279 349 430 446 524 609 668 703 746 813 846 940 1016 1025 1035 1132 1216 1225 1355 1389 1513 2960 3029 3045 3136 3316", "structure_Å": "C1 0.00 0.00 1.82; H2 1.08 -0.11 1.98; H3 -0.56 -0.66 2.51; C4 -0.46 1.42 1.89; C5 -1.73 1.81 2.23; H6 -2.42 1.07 2.65; H7 -1.96 2.86 2.41; N8 0.55 2.42 1.60; H9 0.01 3.69 1.32; H10 1.18 2.55 2.40; Si(s) -0.58 -0.28 0.01; Ni(s) -2.09 1.52 0.09; Si(s) 1.52 2.34 -0.01; Si(s) -0.56 4.88 0.13"}}, "run_times": ["a search for a fragment's poses with the learned potential PET-MAD (90 atoms): 446 s on 16 vCPUs (Intel Xeon).", "a search for a step's saddles with the learned potential PET-MAD (90 atoms): 979 s on 16 vCPUs (Intel Xeon).", "rev-vdW-DF2 search for a saddle and its ends in our DFT code, with the learned potential PET-MAD choosing the steps (90 atoms): 828 s on 16 vCPUs (Intel Xeon).", "rev-vdW-DF2 relaxation of a slab in our DFT code (80 atoms): 40 s on 16 vCPUs (Intel Xeon).", "rev-vdW-DF2 single point on a slab in our DFT code, with a search for lower electronic states, 3 runs (80 to 90 atoms): 25 to 288 s each on 16 vCPUs (AMD EPYC, Intel Xeon).", "r²SCAN+rVV10 single point on a slab in our DFT code, with a search for lower electronic states, 2 runs (80 to 90 atoms): 197 to 243 s each on 16 vCPUs (Intel Xeon).", "optB88-vdW single point on a slab in our DFT code, with a search for lower electronic states, 2 runs (80 to 90 atoms): 48 to 93 s each on 16 vCPUs (Intel Xeon).", "RPBE single point on a slab in our DFT code, with a search for lower electronic states, 2 runs (80 to 90 atoms): 28 to 80 s each on 16 vCPUs (AMD EPYC, Intel Xeon).", "searches for saddles and their ends with a learned potential, and not DFT (90 atoms): 17 s on one shared H100.", "rev-vdW-DF2 force constants of an adsorbate by finite differences in our DFT code, 2 runs (90 atoms): 794 to 795 s each on 16 vCPUs (Intel Xeon)."]}